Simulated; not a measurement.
{"material": "amorphous Hf₅₃La₄₇ oxide", "family": "amorphous high-κ oxides", "design": {"base": "Hf", "second": "La", "second_percent": 47, "third": null, "third_percent": 0, "fourth": null, "fourth_percent": 0, "nitrogen": 0}, "nominal_atomic_percent": {"Hf": 19.17, "La": 17.0, "O": 63.83}, "method": "One cell of this glass, which learned potentials quenched from the melt and DFT then relaxed. One cell's values scatter about the glass's. Springs kept the hot anions from pairing. So fast a quench leaves more disorder than a real glass has, and the composition may really crystallise or unmix. VASP then calculated the cells in r²SCAN+rVV10 at one k-point, without spin. A cell counts as relaxed if no force is over 0.15 eV/Å. A learned potential proposes how the ions follow a strain or a field, and directions in which it slides are pinned. That can leave one cell's modulus a fifth too high. The moduli are Voigt's averages, an upper bound. Neighbours are counted within 1.32 times the cation's usual distance to its three nearest anions, and their means are over the cations. The mean bond length averages each kind of bond's median. The formation energy is from the elements' crystals and molecules, whose runs had their own cutoff and k-meshes, with no correction. The electrons' responses are plain r²SCAN's. The spectrum is of independent electrons on a finer mesh, with the empty bands raised by HSE06's shift. Tauc's line is fitted where α is 30,000 to 200,000 per cm, and no gap is given where it ends well below the cells' lowest transitions. The index is at 633 nm, from ε∞ in a finite field, with that spectrum's dispersion.", "check_against_measurements": {"summary": "Against measurements on dense films and bulk glasses of oxides and oxynitrides, this method's mean error, and its root-mean-square error in a change, were: density 1% low and 5% (45 cases); Young's modulus 18% low and 21% (29 cases); index 1% high and 3% (34 cases); dielectric constant κ 3% low and 37% (76 cases); Tauc gap 13% low and 23% (31 cases, and 1 with no value). Over amorphous materials of all sorts, they were 1% high and 2% for 50 bond lengths, and 1% high and 13% for 53 coordination numbers. No formation energy or thermal conductivity was compared.", "properties": {"density": {"bar": "met", "least_change_taken_as_resolved": "12%"}, "Young's modulus": {"bar": "missed, with an error in a change of 21% (23% among films), against a bar of 11% and 64% for predicting no change", "least_change_taken_as_resolved": "26%"}, "refractive index": {"bar": "missed, with an error in a change of 4.1% among films, against a bar of 3.5% and 19% for predicting no change", "least_change_taken_as_resolved": "7%"}, "dielectric constant κ": {"bar": "missed, with an error in a change of 37% (45% among films), against a bar of 15% and 90% for predicting no change", "least_change_taken_as_resolved": "57%"}, "Tauc gap": {"bar": "missed, with an error in a change of 23%, against a bar of 9% and 39% for predicting no change", "least_change_taken_as_resolved": "26%"}, "mean bond length": {"bar": "missed, with an error in a change of 2.7% among films, against a bar of 2% and 22% for predicting no change", "least_change_taken_as_resolved": "4%"}, "mean coordination number": {"bar": "missed, with an error in a change of 13% (15% among films), against a bar of 10% and 69% for predicting no change", "least_change_taken_as_resolved": "17%"}}}, "known_limit": "In the comparison with measurements, five of nine films with much La or Zr had a calculated κ of 1.6 to 1.8 times the measured one, though two of LaLuO₃ had a third too little. So a rise in κ that comes from adding either may not be real.", "atoms_in_the_cell": {"Hf": 19, "La": 16, "O": 62}, "density_g_per_cm3": 7.703, "youngs_modulus_gpa": 114.917, "mean_coordination": 6.4, "mean_bond_length_angstrom": 2.292, "formation_energy_ev_per_atom": -3.764, "static_dielectric_constant": 19.76, "refractive_index": 2.048, "tauc_gap_ev": 5.421, "bulk_modulus_gpa": 108.281, "shear_modulus_gpa": 43.426, "electronic_dielectric_constant": 4.073, "hse06_gap_between_levels_at_gamma_ev": 5.089, "failures": [], "structure_from_the_learned_potential": {"cubic_cell_side_angstrom": 11.28, "positions_angstrom": {"Hf": [[8.814, 5.007, 1.702], [5.372, 8.272, 5.172], [7.503, 10.349, 2.585], [0.443, 8.295, 5.765], [2.63, 1.288, 10.742], [9.407, 7.85, 0.095], [0.142, 5.768, 3.558], [9.616, 10.855, 5.068], [2.804, 3.109, 2.206], [3.387, 10.701, 6.635], [0.205, 9.29, 2.522], [5.388, 0.959, 8.898], [3.645, 10.551, 2.599], [10.982, 5.185, 7.353], [3.814, 9.564, 10.361], [11.183, 2.889, 10.491], [3.074, 6.986, 3.322], [1.331, 0.714, 4.415], [10.963, 1.322, 7.752]], "La": [[6.29, 5.339, 6.72], [8.633, 7.551, 4.318], [2.625, 3.004, 7.351], [8.923, 11.247, 10.22], [6.017, 7.601, 1.007], [6.77, 8.709, 8.31], [2.895, 6.725, 7.794], [4.777, 4.456, 9.991], [5.836, 1.782, 1.022], [1.586, 6.257, 0.172], [5.687, 1.28, 4.899], [9.226, 3.236, 5.367], [0.462, 9.049, 9.31], [8.382, 4.274, 9.528], [5.7, 4.631, 3.174], [9.657, 1.857, 2.079]], "O": [[10.084, 4.139, 3.169], [1.183, 1.909, 9.187], [1.915, 5.118, 2.642], [4.478, 3.728, 1.035], [0.363, 10.135, 4.737], [1.647, 2.988, 0.396], [4.525, 1.293, 7.017], [3.3, 1.184, 1.463], [9.411, 0.969, 6.501], [2.063, 10.716, 10.431], [4.344, 4.563, 7.573], [4.429, 2.734, 3.487], [5.473, 8.363, 10.152], [6.468, 2.441, 9.878], [1.681, 6.828, 4.846], [7.862, 0.326, 4.235], [3.332, 0.15, 4.577], [8.159, 6.172, 0.122], [0.232, 7.243, 7.51], [10.417, 5.616, 5.319], [1.573, 10.799, 2.621], [4.283, 6.368, 1.839], [7.506, 6.079, 2.831], [10.596, 1.159, 4.132], [3.8, 8.826, 3.792], [7.14, 7.548, 6.008], [4.172, 10.394, 8.473], [6.977, 11.024, 8.787], [10.676, 9.368, 0.722], [10.63, 10.858, 8.641], [7.901, 0.513, 1.17], [1.576, 0.783, 6.508], [9.723, 9.031, 5.988], [7.494, 3.391, 1.976], [4.188, 9.373, 1.079], [4.873, 7.62, 7.081], [10.896, 4.571, 9.296], [2.523, 8.08, 9.944], [4.64, 0.319, 10.692], [5.203, 10.131, 5.916], [11.049, 7.157, 10.473], [2.786, 5.394, 9.797], [5.578, 0.01, 2.726], [10.936, 7.789, 3.876], [9.431, 9.858, 3.189], [1.624, 2.496, 3.666], [11.136, 3.134, 6.76], [10.346, 6.406, 1.863], [6.591, 5.596, 8.966], [9.716, 3.727, 0.369], [6.815, 3.49, 5.15], [6.653, 8.759, 3.58], [1.647, 7.902, 2.106], [4.678, 6.374, 4.581], [1.641, 4.986, 7.04], [9.716, 2.105, 9.172], [8.818, 4.665, 7.277], [2.061, 9.156, 6.773], [3.748, 2.339, 9.422], [7.882, 8.947, 1.12], [8.842, 8.805, 9.733], [10.673, 1.192, 0.237]]}}, "structure_relaxed_by_dft": {"cubic_cell_side_angstrom": 11.251, "positions_angstrom": {"Hf": [[8.77, 4.976, 1.711], [5.354, 8.265, 5.135], [7.483, 10.339, 2.573], [0.429, 8.284, 5.764], [2.614, 1.275, 10.715], [9.381, 7.786, 0.108], [0.139, 5.777, 3.54], [9.573, 10.829, 5.075], [2.777, 3.1, 2.198], [3.384, 10.684, 6.62], [0.188, 9.273, 2.499], [5.384, 0.943, 8.876], [3.626, 10.546, 2.589], [10.942, 5.189, 7.33], [3.822, 9.524, 10.336], [11.165, 2.89, 10.463], [3.061, 6.975, 3.314], [1.315, 0.706, 4.409], [10.948, 1.31, 7.734]], "La": [[6.295, 5.339, 6.694], [8.609, 7.544, 4.262], [2.618, 3.018, 7.366], [8.922, 11.182, 10.209], [6.006, 7.594, 1.022], [6.788, 8.678, 8.271], [2.896, 6.711, 7.748], [4.784, 4.45, 9.963], [5.828, 1.774, 0.999], [1.634, 6.197, 0.178], [5.664, 1.289, 4.883], [9.207, 3.218, 5.351], [0.462, 8.998, 9.326], [8.366, 4.235, 9.505], [5.654, 4.61, 3.16], [9.665, 1.856, 2.079]], "O": [[10.063, 4.139, 3.161], [1.195, 1.903, 9.163], [1.912, 5.098, 2.642], [4.483, 3.72, 1.046], [0.35, 10.123, 4.747], [1.653, 3.018, 0.388], [4.517, 1.302, 6.997], [3.282, 1.175, 1.461], [9.375, 0.973, 6.503], [2.064, 10.674, 10.394], [4.348, 4.566, 7.551], [4.368, 2.732, 3.508], [5.486, 8.35, 10.127], [6.474, 2.437, 9.849], [1.667, 6.824, 4.829], [7.821, 0.316, 4.239], [3.319, 0.153, 4.559], [8.113, 6.124, 0.118], [0.224, 7.225, 7.506], [10.377, 5.642, 5.301], [1.551, 10.774, 2.615], [4.242, 6.352, 1.798], [7.45, 6.059, 2.821], [10.548, 1.168, 4.149], [3.776, 8.817, 3.785], [7.129, 7.53, 5.965], [4.177, 10.377, 8.448], [6.979, 10.991, 8.77], [10.637, 9.347, 0.691], [10.624, 10.818, 8.616], [7.898, 0.514, 1.155], [1.575, 0.79, 6.501], [9.681, 9.009, 5.987], [7.473, 3.367, 1.993], [4.155, 9.341, 1.083], [4.872, 7.625, 7.046], [10.86, 4.567, 9.272], [2.546, 8.027, 9.914], [4.637, 0.301, 10.67], [5.207, 10.12, 5.889], [11.043, 7.099, 10.495], [2.77, 5.333, 9.736], [5.563, 0.014, 2.696], [10.91, 7.802, 3.871], [9.415, 9.857, 3.177], [1.555, 2.472, 3.601], [11.106, 3.129, 6.751], [10.241, 6.44, 1.9], [6.588, 5.592, 8.944], [9.706, 3.721, 0.378], [6.792, 3.475, 5.145], [6.614, 8.737, 3.528], [1.612, 7.859, 2.103], [4.654, 6.363, 4.562], [1.627, 4.981, 6.98], [9.703, 2.085, 9.168], [8.799, 4.652, 7.252], [2.06, 9.135, 6.753], [3.762, 2.319, 9.417], [7.889, 8.919, 1.129], [8.838, 8.742, 9.7], [10.706, 1.19, 0.253]]}}, "run_times": ["melt and quench on the learned potential PET-MAD-S 1.6 (with VASP's single points, to correct its pressure), 6 runs (97 to 102 atoms): 4,872 to 18,963 s each on 4 vCPUs (AMD EPYC, Intel Xeon).", "r²SCAN+rVV10 relaxation in VASP, 6 runs (97 to 102 atoms): 567 to 8,546 s each on 16 vCPUs (AMD EPYC, Intel Xeon).", "r²SCAN response to a field in VASP, 4 runs (97 to 102 atoms): 1,999 to 4,645 s each on 16 vCPUs (AMD EPYC, Intel Xeon).", "r²SCAN+rVV10 force constants in VASP, 4 runs (97 to 102 atoms): 1,140 to 1,672 s each on 16 vCPUs (AMD EPYC, Intel Xeon).", "r²SCAN+rVV10 elastic constants in VASP, 6 runs (97 to 102 atoms): 1,940 to 6,897 s each on 16 vCPUs (AMD EPYC).", "HSE06 levels in VASP, 4 runs (97 to 102 atoms): 397 to 710 s each on 16 vCPUs (AMD EPYC, Intel Xeon).", "r²SCAN optical spectrum in VASP, 4 runs (97 to 102 atoms): 980 to 1,340 s each on 16 vCPUs (AMD EPYC, Intel Xeon)."]}